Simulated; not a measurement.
{"material": "Al(001) on HfSi(111) (FeB structure)", "family": "metal films on silicides and a germanide", "design": {"metal": "Al(001)", "substrate": "HfSi(111)"}, "interface": "Al(001) on HfSi(111) (FeB structure)", "metal_structure": "fcc", "model": "A clean film on a clean face, at 0 K. It is strained to a common cell with at least six of its atoms to a layer, and never to a smaller one or a multiple of that, even where the two lattices match, so it usually meets the face at many different sites. The work of adhesion is the work to part them, or twice the metal's surface energy if that is less. The contact angle follows from it by the Young–Dupré equation.", "method": "r²SCAN+rVV10 with PAW at 450 eV, in the DFT code. The learned potential PET-MAD searched for the face's reconstruction and the film's placing, and DFT relaxed the lowest that it found, with the ceramic's lower half held and the film's outer layers rigid. There is no dipole correction. Each material's crystal and surface energy, and an insulator's band edges, were calculated once beforehand, and aren't among this design's timed runs.", "check_against_measurements": {"summary": "No measurement of wetting was found for these crystals, so the values are unchecked. On insulating oxides and halides, the same method's changes were 0.73 J/m² off, against 0.84 for predicting none.", "properties": {}}, "work_of_adhesion_J_per_m2": 2.39, "work_to_part_J_per_m2": 2.46, "work_to_part_before_sides_relax_J_per_m2": 2.86, "work_to_part_by_PET_MAD_J_per_m2": 2.19, "given_back_as_sides_relax_J_per_m2": {"film": 0.26, "ceramic": 0.14}, "contact_angle_degrees": 0, "metal_surface_energy_J_per_m2": 1.2, "ceramic_surface_energy_mean_of_both_faces_J_per_m2": 2.16, "first_layer_above_highest_ceramic_atom_angstrom": 1.47, "first_layer_to_nearest_ceramic_atom": {"Al–Si": {"least_angstrom": 2.38, "mean_angstrom": 2.68, "film_atoms": 6, "film_atoms_near_the_least": 4, "near_means_within_angstrom": 0.35}, "Al–Hf": {"least_angstrom": 2.88, "mean_angstrom": 2.92, "film_atoms": 6, "film_atoms_near_the_least": 6, "near_means_within_angstrom": 0.35}}, "in_the_top_angstrom_of_a_cell_of_the_bare_face": "2 Si and 1 Hf", "area_angstrom2": 48.2, "film_principal_strains": [0.0339, -0.0228], "angle_as_laid_between_film_shortest_in_plane_bond_and_face_shortest_repeat_degrees": 26.5, "k_mesh": [4, 4, 1], "crystals": ["HfSi is indexed in Pnma, with a = 6.851 Å, b = 3.763 Å, c = 5.215 Å, as DFT relaxed it. It started from the Crystallography Open Database's entry 1538648, which PET-MAD relaxed first."], "structure_relaxed_by_PET_MAD": {"cell_angstrom": [[-1.812, 6.171, 0.0], [-7.817, 0.0, 0.0], [0.0, 0.0, 26.381]], "elements": ["Si", "Hf", "Si", "Hf", "Hf", "Si", "Hf", "Si", "Si", "Hf", "Si", "Hf", "Hf", "Si", "Hf", "Si", "Si", "Hf", "Si", "Hf", "Hf", "Si", "Hf", "Si", "Al", "Al", "Al", "Al", "Al", "Al", "Al", "Al", "Al", "Al", "Al", "Al", "Al", "Al", "Al", "Al", "Al", "Al", "Al", "Al", "Al", "Al", "Al", "Al"], "positions_angstrom": [[-3.495, 5.707, 5.5], [-4.212, 0.036, 6.208], [-6.383, 1.53, 6.098], [-4.267, 3.354, 6.578], [-1.214, 1.906, 6.808], [-6.916, 3.763, 6.83], [-9.115, 5.336, 7.178], [-3.85, 5.647, 7.841], [-3.417, 1.453, 8.232], [-6.026, 1.746, 8.848], [-8.243, 3.278, 8.978], [-6.036, 5.094, 9.264], [-3.009, 3.75, 9.562], [-8.64, 5.511, 9.819], [-1.196, 0.909, 10.017], [-3.807, 1.222, 10.596], [-5.215, 3.16, 10.964], [-7.82, 3.531, 11.679], [-2.174, 5.076, 11.824], [-6.007, 0.638, 12.031], [-4.785, 5.472, 12.32], [-0.794, 1.096, 12.802], [-3.018, 2.671, 12.702], [-5.72, 3.003, 13.262], [-12.49, 6.89, 14.824], [-10.531, 5.015, 14.561], [-10.523, 9.15, 14.725], [-16.35, 7.154, 14.814], [-14.727, 5.068, 14.26], [-14.02, 9.08, 15.247], [-12.139, 9.139, 17.006], [-10.412, 7.03, 16.777], [-8.488, 5.03, 16.662], [-16.256, 9.159, 16.776], [-14.318, 6.979, 16.899], [-12.359, 5.008, 16.885], [-12.313, 7.052, 18.886], [-10.406, 4.995, 18.886], [-10.311, 9.109, 18.886], [-16.221, 7.052, 18.886], [-14.315, 4.995, 18.886], [-14.22, 9.109, 18.886], [-12.266, 9.109, 20.881], [-10.359, 7.052, 20.881], [-8.452, 4.995, 20.881], [-16.174, 9.109, 20.881], [-14.267, 7.052, 20.881], [-12.36, 4.995, 20.881]]}, "structure_relaxed_by_DFT": {"cell_angstrom": [[-1.812, 6.171, 0.0], [-7.817, 0.0, 0.0], [0.0, 0.0, 26.381]], "elements": ["Si", "Hf", "Si", "Hf", "Hf", "Si", "Hf", "Si", "Si", "Hf", "Si", "Hf", "Hf", "Si", "Hf", "Si", "Si", "Hf", "Si", "Hf", "Hf", "Si", "Hf", "Si", "Al", "Al", "Al", "Al", "Al", "Al", "Al", "Al", "Al", "Al", "Al", "Al", "Al", "Al", "Al", "Al", "Al", "Al", "Al", "Al", "Al", "Al", "Al", "Al"], "positions_angstrom": [[-3.495, 5.707, 5.5], [-4.212, 0.036, 6.208], [-6.383, 1.53, 6.098], [-4.267, 3.354, 6.578], [-1.214, 1.906, 6.808], [-6.916, 3.763, 6.83], [-9.115, 5.336, 7.178], [-3.85, 5.647, 7.841], [-3.417, 1.453, 8.232], [-6.026, 1.746, 8.848], [-8.243, 3.278, 8.978], [-6.036, 5.094, 9.264], [-3.009, 3.738, 9.549], [-8.637, 5.521, 9.808], [-1.205, 0.9, 9.993], [-3.813, 1.205, 10.595], [-5.227, 3.165, 10.967], [-7.84, 3.52, 11.663], [-2.182, 5.061, 11.813], [-6.021, 0.636, 12.012], [-4.793, 5.46, 12.312], [-0.816, 1.085, 12.788], [-3.021, 2.664, 12.661], [-5.76, 2.982, 13.25], [-12.494, 6.912, 14.8], [-10.538, 5.022, 14.554], [-10.546, 9.15, 14.711], [-16.354, 7.152, 14.792], [-14.707, 5.073, 14.267], [-14.016, 9.123, 15.192], [-12.166, 9.15, 16.972], [-10.415, 7.072, 16.763], [-8.491, 5.028, 16.676], [-16.238, 9.177, 16.743], [-14.318, 7.012, 16.854], [-12.372, 5.023, 16.84], [-12.306, 7.057, 18.826], [-10.4, 5.0, 18.826], [-10.305, 9.114, 18.826], [-16.215, 7.057, 18.826], [-14.308, 5.0, 18.826], [-14.213, 9.114, 18.826], [-12.259, 9.114, 20.821], [-10.352, 7.057, 20.821], [-8.445, 5.0, 20.821], [-16.167, 9.114, 20.821], [-14.261, 7.057, 20.821], [-12.354, 5.0, 20.821]]}, "work_of_adhesion_is_capped": "The calculated work to part is larger than the metal's own work of cohesion, so the work of adhesion is the latter. The work to part is the interface's, and a margin of under about 0.1 J/m² doesn't settle which would break first.", "run_times": ["search of a film's placings with PET-MAD (48 atoms): 45 s on 16 vCPUs (AMD EPYC).", "r²SCAN+rVV10 relaxation of a slab, 5 runs (24 to 48 atoms): 30 to 91 s each on 16 vCPUs (AMD EPYC, Intel Xeon)."]}